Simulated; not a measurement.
{"material": "amorphous La₁₇Ta₁₃Bi₁₂Te₅₈ oxide", "family": "optical oxide films and glasses", "design": {"base": "Te", "second": "Ta", "second_percent": 13, "third": "La", "third_percent": 17, "fourth": "Bi", "fourth_percent": 12}, "nominal_atomic_percent": {"Bi": 4.11, "La": 5.82, "O": 65.75, "Ta": 4.45, "Te": 19.86}, "method": "One cell of this glass, which learned potentials quenched from the melt and DFT then relaxed. One cell's values scatter about the glass's. Springs kept the hot anions from pairing. So fast a quench leaves more disorder than a real glass has, and the composition may really crystallise or unmix. VASP then calculated the cells in r²SCAN+rVV10 at one k-point, without spin. A cell counts as relaxed if no force is over 0.15 eV/Å. A learned potential proposes how the ions follow a strain or a field, and directions in which it slides are pinned. That can leave one cell's modulus a fifth too high. The moduli are Voigt's averages, an upper bound. Neighbours are counted within 1.32 times the cation's usual distance to its three nearest anions, and their means are over the cations. The mean bond length averages each kind of bond's median. The formation energy is from the elements' crystals and molecules, whose runs had their own cutoff and k-meshes, with no correction. The electrons' responses are plain r²SCAN's. The spectrum is of independent electrons on a finer mesh, with the empty bands raised by HSE06's shift. Tauc's line is fitted where α is 30,000 to 200,000 per cm, and no gap is given where it ends well below the cells' lowest transitions. The index is at 633 nm, from ε∞ in a finite field, with that spectrum's dispersion.", "check_against_measurements": {"summary": "Against measurements on dense films and bulk glasses of oxides and oxynitrides, this method's mean error, and its root-mean-square error in a change, were: density 1% low and 5% (45 cases); Young's modulus 18% low and 21% (29 cases); index 1% high and 3% (34 cases); dielectric constant κ 3% low and 37% (76 cases); Tauc gap 13% low and 23% (31 cases, and 1 with no value). Over amorphous materials of all sorts, they were 1% high and 2% for 50 bond lengths, and 1% high and 13% for 53 coordination numbers. No formation energy or thermal conductivity was compared.", "properties": {"density": {"bar": "met", "least_change_taken_as_resolved": "12%"}, "Young's modulus": {"bar": "missed, with an error in a change of 21% (23% among films), against a bar of 11% and 64% for predicting no change", "least_change_taken_as_resolved": "26%"}, "refractive index": {"bar": "missed, with an error in a change of 4.1% among films, against a bar of 3.5% and 19% for predicting no change", "least_change_taken_as_resolved": "7%"}, "dielectric constant κ": {"bar": "missed, with an error in a change of 37% (45% among films), against a bar of 15% and 90% for predicting no change", "least_change_taken_as_resolved": "57%"}, "Tauc gap": {"bar": "missed, with an error in a change of 23%, against a bar of 9% and 39% for predicting no change", "least_change_taken_as_resolved": "26%"}, "mean bond length": {"bar": "missed, with an error in a change of 2.7% among films, against a bar of 2% and 22% for predicting no change", "least_change_taken_as_resolved": "4%"}, "mean coordination number": {"bar": "missed, with an error in a change of 13% (15% among films), against a bar of 10% and 69% for predicting no change", "least_change_taken_as_resolved": "17%"}}}, "atoms_in_the_cell": {"Bi": 4, "La": 6, "O": 65, "Ta": 4, "Te": 20}, "density_g_per_cm3": 6.463, "youngs_modulus_gpa": 60.248, "mean_coordination": 5.059, "mean_bond_length_angstrom": 2.179, "formation_energy_ev_per_atom": -1.87, "static_dielectric_constant": 21.704, "refractive_index": 2.187, "tauc_gap_ev": 3.705, "bulk_modulus_gpa": 48.267, "shear_modulus_gpa": 23.316, "electronic_dielectric_constant": 4.528, "hse06_gap_between_levels_at_gamma_ev": 3.911, "failures": [], "structure_from_the_learned_potential": {"cubic_cell_side_angstrom": 11.51, "positions_angstrom": {"Bi": [[3.568, 3.085, 5.262], [1.191, 0.302, 3.966], [4.753, 11.121, 0.062], [6.062, 3.705, 10.847]], "La": [[4.952, 0.103, 3.846], [8.871, 0.183, 5.632], [10.062, 2.427, 2.355], [9.963, 6.551, 9.54], [2.674, 8.832, 1.795], [8.989, 6.445, 5.628]], "O": [[2.781, 7.377, 3.983], [0.697, 8.666, 4.894], [1.82, 1.288, 10.574], [8.805, 3.248, 9.851], [6.493, 11.23, 5.836], [7.616, 7.11, 3.392], [2.53, 11.163, 0.93], [7.179, 4.573, 5.516], [11.418, 4.233, 1.846], [10.481, 1.92, 6.843], [4.139, 4.167, 2.168], [10.235, 4.394, 5.651], [5.003, 10.131, 1.891], [2.952, 9.844, 8.965], [0.792, 9.654, 11.391], [10.274, 6.988, 3.614], [9.925, 10.587, 7.417], [11.307, 0.029, 9.726], [5.512, 8.236, 8.97], [5.88, 9.118, 4.283], [1.995, 6.185, 1.672], [4.802, 5.438, 4.497], [10.289, 11.002, 0.669], [6.868, 7.164, 6.133], [1.254, 0.747, 7.72], [10.08, 9.004, 9.673], [3.218, 0.989, 5.732], [9.208, 9.166, 2.413], [2.205, 4.585, 4.109], [0.543, 0.939, 1.971], [11.153, 6.412, 0.141], [4.891, 1.408, 1.608], [7.418, 11.066, 3.242], [4.177, 10.039, 6.114], [3.927, 8.738, 11.225], [10.71, 7.198, 7.294], [5.086, 3.919, 8.855], [6.799, 9.963, 11.165], [7.023, 5.525, 1.194], [8.898, 4.622, 3.138], [8.226, 2.148, 0.774], [0.202, 9.06, 2.251], [7.822, 7.493, 10.375], [5.834, 10.819, 8.587], [10.767, 4.301, 8.37], [3.117, 5.304, 7.5], [3.111, 1.948, 3.477], [1.994, 7.839, 7.029], [10.788, 1.902, 11.373], [9.119, 8.977, 5.195], [5.0, 5.84, 10.885], [10.671, 10.948, 4.129], [6.418, 1.575, 10.021], [8.366, 5.473, 8.08], [4.524, 6.941, 2.002], [7.998, 1.128, 7.785], [0.981, 6.367, 9.135], [11.498, 2.214, 4.319], [5.588, 2.389, 4.765], [1.813, 10.352, 6.355], [8.312, 2.22, 4.216], [2.884, 10.01, 3.847], [2.419, 2.876, 8.484], [4.072, 3.078, 11.203], [4.406, 7.684, 6.081]], "Ta": [[0.758, 0.107, 0.25], [2.633, 8.747, 5.371], [3.319, 5.702, 3.173], [10.563, 8.983, 4.012]], "Te": [[0.714, 1.889, 9.137], [6.972, 3.533, 3.938], [6.178, 1.107, 8.17], [9.029, 3.698, 7.884], [10.533, 9.123, 0.707], [8.987, 1.478, 10.728], [7.244, 9.109, 9.562], [5.403, 5.997, 6.256], [3.362, 2.549, 1.495], [3.034, 11.423, 7.34], [0.887, 5.101, 0.555], [5.874, 6.934, 0.625], [7.128, 9.318, 2.675], [0.073, 3.159, 5.959], [6.015, 9.361, 6.218], [11.244, 9.947, 8.506], [0.928, 6.294, 7.267], [3.292, 4.45, 9.177], [8.913, 6.296, 2.272], [3.627, 8.184, 9.445]]}}, "structure_relaxed_by_dft": {"cubic_cell_side_angstrom": 11.542, "positions_angstrom": {"Bi": [[3.581, 3.091, 5.248], [1.214, 0.341, 3.998], [4.731, 11.15, 0.067], [6.071, 3.732, 10.876]], "La": [[4.957, 0.081, 3.84], [8.913, 0.195, 5.667], [10.105, 2.501, 2.388], [10.001, 6.595, 9.535], [2.694, 8.859, 1.824], [8.999, 6.446, 5.633]], "O": [[2.798, 7.395, 3.997], [0.704, 8.683, 4.909], [1.823, 1.302, 10.622], [8.915, 3.221, 9.878], [6.51, 11.251, 5.853], [7.646, 7.141, 3.391], [2.506, 11.215, 0.944], [7.2, 4.55, 5.541], [11.388, 4.329, 1.794], [10.405, 1.965, 6.814], [4.141, 4.151, 2.21], [10.275, 4.431, 5.537], [4.935, 10.154, 1.901], [3.003, 9.876, 8.958], [0.784, 9.681, 11.451], [10.291, 7.004, 3.625], [10.029, 10.651, 7.427], [11.364, 0.033, 9.755], [5.546, 8.261, 9.064], [5.925, 9.138, 4.312], [2.004, 6.195, 1.686], [4.781, 5.428, 4.56], [10.325, 11.015, 0.692], [6.859, 7.172, 6.1], [1.265, 0.757, 7.735], [10.161, 9.027, 9.662], [3.199, 0.974, 5.736], [9.207, 9.191, 2.446], [2.201, 4.58, 4.116], [0.519, 0.965, 1.998], [11.248, 6.476, 0.073], [4.887, 1.398, 1.598], [7.434, 11.073, 3.277], [4.196, 10.061, 6.127], [3.891, 8.778, 11.244], [10.735, 7.175, 7.281], [5.088, 3.914, 8.88], [6.815, 10.029, 11.207], [7.045, 5.569, 1.191], [8.894, 4.656, 3.122], [8.281, 2.188, 0.786], [0.184, 9.075, 2.269], [7.886, 7.577, 10.425], [5.846, 10.854, 8.617], [10.765, 4.288, 8.254], [3.136, 5.256, 7.463], [3.12, 1.915, 3.468], [1.965, 7.829, 7.026], [10.819, 1.886, 11.438], [9.147, 8.981, 5.228], [4.997, 5.848, 10.944], [10.707, 10.966, 4.168], [6.464, 1.595, 10.048], [8.379, 5.465, 8.157], [4.545, 6.929, 2.02], [8.011, 1.076, 7.818], [0.976, 6.308, 9.096], [11.54, 2.221, 4.36], [5.615, 2.376, 4.764], [1.828, 10.37, 6.388], [8.342, 2.239, 4.212], [2.877, 10.031, 3.873], [2.436, 2.874, 8.531], [4.089, 3.09, 11.26], [4.394, 7.694, 6.109]], "Ta": [[0.737, 0.131, 0.277], [2.655, 8.763, 5.4], [3.33, 5.711, 3.2], [10.6, 9.017, 4.046]], "Te": [[0.757, 1.889, 9.167], [6.989, 3.533, 3.966], [6.201, 1.102, 8.217], [8.997, 3.685, 7.929], [10.591, 9.148, 0.707], [9.031, 1.473, 10.795], [7.261, 9.168, 9.615], [5.399, 6.037, 6.297], [3.377, 2.554, 1.492], [3.042, 11.458, 7.343], [0.906, 5.147, 0.54], [5.876, 6.947, 0.637], [7.198, 9.325, 2.703], [0.016, 3.194, 5.993], [6.043, 9.415, 6.226], [11.319, 9.996, 8.528], [0.914, 6.281, 7.236], [3.3, 4.473, 9.167], [8.95, 6.327, 2.283], [3.653, 8.224, 9.468]]}}, "run_times": ["melt and quench on the learned potential PET-MAD-S 1.6 (with VASP's single points, to correct its pressure), 6 runs (96 to 99 atoms): 6,396 to 6,713 s each on 4 vCPUs (AMD EPYC).", "r²SCAN+rVV10 relaxation in VASP, 6 runs (96 to 99 atoms): 636 to 3,826 s each on 16 vCPUs (AMD EPYC, Intel Xeon).", "r²SCAN response to a field in VASP, with no result: 8,351 s on 16 vCPUs (AMD EPYC).", "r²SCAN+rVV10 elastic constants in VASP, 6 runs (96 to 99 atoms): 763 to 3,165 s each on 16 vCPUs (AMD EPYC, Intel Xeon).", "HSE06 levels in VASP, 4 runs (97 to 99 atoms): 274 to 541 s each on 16 vCPUs (AMD EPYC, Intel Xeon).", "r²SCAN optical spectrum in VASP, 4 runs (97 to 99 atoms): 1,179 to 1,538 s each on 16 vCPUs (AMD EPYC, Intel Xeon).", "r²SCAN response to a field in VASP, 3 runs (97 to 99 atoms): 1,901 to 3,458 s each on 16 vCPUs (AMD EPYC, Intel Xeon).", "r²SCAN+rVV10 force constants in VASP, 3 runs (97 to 99 atoms): 799 to 1,214 s each on 16 vCPUs (AMD EPYC).", "r²SCAN response to a field in VASP (again, by damped steps, as the Born charges had missed their sum rule) (99 atoms): 4,094 s on 16 vCPUs (AMD EPYC)."]}